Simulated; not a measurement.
{"series": "Core levels after adsorption of N2H4 on bare silicides and aluminides", "what_changes": "the compound", "about": "These values are gathered from the members' own records, and the series may have further members that aren't given here. A pair of members is compared in the methods that have both. The methods disagree on it if two put it in opposite orders, each by more than any stated margin, and it's otherwise too close to tell if one is within that margin. Signs are counted likewise. A percentage is null where the mean size is within the margin. Agreement between methods doesn't show that they're right.", "quantities": [{"quantity": "N 1s binding energy from the Fermi level, in eV", "methods_and_checks": ["Plane-wave PAW DFT in VASP 6.6.1, as the difference of total energies with and without a core hole, corrected on a surface for the hole's periodic images. Each functional takes the same structure, which r²SCAN+rVV10 in our DFT code relaxed, mostly from a learned potential's proposal. Each element's binding energies are tied to one measured line, so the functionals' agreement on their size shows little, and it's their changes between members that test them. The runs have a frozen core, and on our test molecules r²SCAN's 2p shifts of Al, Si, P and S were on average 6 to 7% larger than all-electron PySCF's, by up to 0.6 eV, and some metals' were off by as large a share or more. A small shift whose initial- and final-state parts nearly cancel can be off by a larger one. A member with unlike atoms of an element gives the sort that its note names. Unless the quantity names an element, that atom can be of another element from one member to the next, as the one that binds comes first. Outside metals each face has its own zero, its vacuum level, so a change of binding energy between faces includes that of their potentials, and spectra wouldn't show it as it stands. Members can differ in their site and coverage, and their own records have the known errors."], "members": [{"member": "bare C54-TiSi₂(001)", "note": "1s of N in N2H4, bonded to 2 H and N, and to Ti of the surface; its sort is unchecked against measurements", "r²SCAN": 401.17, "RPBE": 401.05, "PBEsol": 401.07}, {"member": "bare CoSi₂(111), ending in a Si–Co–Si trilayer", "note": "1s of N in N2H4, bonded to 2 H and N, and to Si of the surface; its sort is unchecked against measurements", "r²SCAN": 401.47, "RPBE": 401.44, "PBEsol": 401.45}, {"member": "bare NiSi(010), in the setting Pnma, whose b is the shortest axis", "note": "1s of N in N2H4, bonded to 2 H and N, and to Si of the surface; its sort is unchecked against measurements", "r²SCAN": 401.53, "RPBE": 401.47, "PBEsol": 401.46}, {"member": "bare NiAl(110)", "note": "1s of N in N2H4, bonded to 2 H and N, and to Al of the surface; its sort is unchecked against measurements", "r²SCAN": 400.88, "RPBE": 400.84, "PBEsol": 400.85}, {"member": "bare RuAl(110)", "note": "1s of N in N2H4, bonded to 2 H and N, and to Ru of the surface; its sort is unchecked against measurements", "r²SCAN": 401.22, "RPBE": 401.13, "PBEsol": 401.19}], "agreement": {"margin": 0.1, "all methods": {"on_each_member's_sign": {"agree": 5, "disagree": 0}, "on_each_pair's_order": {"agree": 8, "disagree": 0, "too_close_to_tell": 2}}, "RPBE against r²SCAN": {"on_each_member's_sign": {"agree": 5, "disagree": 0}, "on_each_pair's_order": {"agree": 8, "disagree": 0, "too_close_to_tell": 2}, "mean_difference": -0.068, "mean_absolute_difference_as_percent_of_the_mean_size": 0.0, "mean_absolute_difference_in_changes_between_members_as_percent_of_their_mean_size": 14.4}, "PBEsol against r²SCAN": {"on_each_member's_sign": {"agree": 5, "disagree": 0}, "on_each_pair's_order": {"agree": 8, "disagree": 0, "too_close_to_tell": 2}, "mean_difference": -0.05, "mean_absolute_difference_as_percent_of_the_mean_size": 0.0, "mean_absolute_difference_in_changes_between_members_as_percent_of_their_mean_size": 12.5}}}, {"quantity": "shift from free N2H4's N bonded to 2 H and N, in eV", "methods_and_checks": ["Plane-wave PAW DFT in VASP 6.6.1, as the difference of total energies with and without a core hole, corrected on a surface for the hole's periodic images. Each functional takes the same structure, which r²SCAN+rVV10 in our DFT code relaxed, mostly from a learned potential's proposal. Each element's binding energies are tied to one measured line, so the functionals' agreement on their size shows little, and it's their changes between members that test them. The runs have a frozen core, and on our test molecules r²SCAN's 2p shifts of Al, Si, P and S were on average 6 to 7% larger than all-electron PySCF's, by up to 0.6 eV, and some metals' were off by as large a share or more. A small shift whose initial- and final-state parts nearly cancel can be off by a larger one. A member with unlike atoms of an element gives the sort that its note names. Unless the quantity names an element, that atom can be of another element from one member to the next, as the one that binds comes first. Outside metals each face has its own zero, its vacuum level, so a change of binding energy between faces includes that of their potentials, and spectra wouldn't show it as it stands. Members can differ in their site and coverage, and their own records have the known errors."], "members": [{"member": "bare C54-TiSi₂(001)", "note": "1s of N in N2H4, bonded to 2 H and N, and to Ti of the surface; counted from free N2H4's N bonded to 2 H and N; its sort is unchecked against measurements", "r²SCAN": -1.03, "RPBE": -1.21, "PBEsol": -1.09}, {"member": "bare CoSi₂(111), ending in a Si–Co–Si trilayer", "note": "1s of N in N2H4, bonded to 2 H and N, and to Si of the surface; counted from free N2H4's N bonded to 2 H and N; its sort is unchecked against measurements", "r²SCAN": 0.8, "RPBE": 0.57, "PBEsol": 0.64}, {"member": "bare NiSi(010), in the setting Pnma, whose b is the shortest axis", "note": "1s of N in N2H4, bonded to 2 H and N, and to Si of the surface; counted from free N2H4's N bonded to 2 H and N; its sort is unchecked against measurements", "r²SCAN": 0.29, "RPBE": 0.08, "PBEsol": 0.19}, {"member": "bare NiAl(110)", "note": "1s of N in N2H4, bonded to 2 H and N, and to Al of the surface; counted from free N2H4's N bonded to 2 H and N; its sort is unchecked against measurements", "r²SCAN": -0.26, "RPBE": -0.47, "PBEsol": -0.34}, {"member": "bare RuAl(110)", "note": "1s of N in N2H4, bonded to 2 H and N, and to Ru of the surface; counted from free N2H4's N bonded to 2 H and N; its sort is unchecked against measurements", "r²SCAN": 0.01, "RPBE": -0.22, "PBEsol": -0.02}], "agreement": {"margin": 0.1, "all methods": {"on_each_member's_sign": {"agree": 3, "disagree": 0, "too_close_to_tell": 2}, "on_each_pair's_order": {"agree": 10, "disagree": 0}}, "RPBE against r²SCAN": {"on_each_member's_sign": {"agree": 3, "disagree": 0, "too_close_to_tell": 2}, "on_each_pair's_order": {"agree": 10, "disagree": 0}, "mean_difference": -0.212, "mean_absolute_difference_as_percent_of_the_mean_size": 44.4, "mean_absolute_difference_in_changes_between_members_as_percent_of_their_mean_size": 2.9}, "PBEsol against r²SCAN": {"on_each_member's_sign": {"agree": 4, "disagree": 0, "too_close_to_tell": 1}, "on_each_pair's_order": {"agree": 10, "disagree": 0}, "mean_difference": -0.086, "mean_absolute_difference_as_percent_of_the_mean_size": 18.0, "mean_absolute_difference_in_changes_between_members_as_percent_of_their_mean_size": 7.1}}}, {"quantity": "shift from the substrate's own line, of a surface atom that the species has changed, in eV", "methods_and_checks": ["Plane-wave PAW DFT in VASP 6.6.1, as the difference of total energies with and without a core hole, corrected on a surface for the hole's periodic images. Each functional takes the same structure, which r²SCAN+rVV10 in our DFT code relaxed, mostly from a learned potential's proposal. Each element's binding energies are tied to one measured line, so the functionals' agreement on their size shows little, and it's their changes between members that test them. The runs have a frozen core, and on our test molecules r²SCAN's 2p shifts of Al, Si, P and S were on average 6 to 7% larger than all-electron PySCF's, by up to 0.6 eV, and some metals' were off by as large a share or more. A small shift whose initial- and final-state parts nearly cancel can be off by a larger one. A member with unlike atoms of an element gives the sort that its note names. Unless the quantity names an element, that atom can be of another element from one member to the next, as the one that binds comes first. Outside metals each face has its own zero, its vacuum level, so a change of binding energy between faces includes that of their potentials, and spectra wouldn't show it as it stands. Members can differ in their site and coverage, and their own records have the known errors."], "members": [{"member": "bare C54-TiSi₂(001)", "note": "2p3/2 of surface Ti bonded to 8 Si, and to N of the species; its sort is unchecked against measurements", "r²SCAN": 0.64, "RPBE": 0.58, "PBEsol": 0.59}, {"member": "bare CoSi₂(111), ending in a Si–Co–Si trilayer", "note": "2p3/2 of surface Si bonded to 3 Co and 3 Si, and to N of the species; its sort is unchecked against measurements", "r²SCAN": 0.04, "RPBE": 0.02, "PBEsol": 0.02}, {"member": "bare NiSi(010), in the setting Pnma, whose b is the shortest axis", "note": "2p3/2 of surface Si bonded to 4 Ni and Si, and to N of the species; its sort is unchecked against measurements", "r²SCAN": 0.24, "RPBE": 0.19, "PBEsol": 0.19}, {"member": "bare NiAl(110)", "note": "2p3/2 of surface Al bonded to 6 Ni and 2 Al, and to N of the species; its sort is unchecked against measurements", "r²SCAN": 0.25, "RPBE": 0.25, "PBEsol": 0.24}, {"member": "bare RuAl(110)", "note": "3d5/2 of surface Ru bonded to 6 Al and 4 Ru, and to N of the species; its sort is unchecked against measurements", "r²SCAN": 0.21, "RPBE": 0.19, "PBEsol": 0.2}], "agreement": {"margin": 0.1, "all methods": {"on_each_member's_sign": {"agree": 4, "disagree": 0, "too_close_to_tell": 1}, "on_each_pair's_order": {"agree": 7, "disagree": 0, "too_close_to_tell": 3}}, "RPBE against r²SCAN": {"on_each_member's_sign": {"agree": 4, "disagree": 0, "too_close_to_tell": 1}, "on_each_pair's_order": {"agree": 7, "disagree": 0, "too_close_to_tell": 3}, "mean_difference": -0.03, "mean_absolute_difference_as_percent_of_the_mean_size": 10.9, "mean_absolute_difference_in_changes_between_members_as_percent_of_their_mean_size": 12.1}, "PBEsol against r²SCAN": {"on_each_member's_sign": {"agree": 4, "disagree": 0, "too_close_to_tell": 1}, "on_each_pair's_order": {"agree": 7, "disagree": 0, "too_close_to_tell": 3}, "mean_difference": -0.028, "mean_absolute_difference_as_percent_of_the_mean_size": 10.1, "mean_absolute_difference_in_changes_between_members_as_percent_of_their_mean_size": 9.7}}}]}